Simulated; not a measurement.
{"formula": "C10H13ClN3O3P", "space_group": "P-1", "property": "Bader charges", "method": {"name": "r²SCAN+rVV10, with Bader's analysis of the density", "program": "our DFT code", "known_error": "In our tests on over 100 crystals, our DFT code's and VASP's mean charges of an element differed by 0.01 e in the median, and by about 0.3 e at most, in perchlorates, where our DFT code's match a calculation with all the electrons."}, "notes": ["Sites are numbered by element in the order of the structure's list, and are given only where an element's atoms differ by 0.05 e or more.", "A Bader charge is not an oxidation state: in a salt it's usually smaller, and in an alloy it also counts how the atoms share the space.", "Our own script averages the atoms' charges, and gives any maximum of the density on a bond between two like atoms of a non-metal or metalloid to those atoms.", "The remaining notes are on the crystal's structure and ground state.", "In a crystal of molecules, the gap in r²SCAN+rVV10 was typically 35 to 45% narrower than by G₀W₀ in our tests."], "values": {"mean_charges_e": {"C": 0.35, "H": 0.09, "P": 3.69, "O": -1.43, "N": -1.32, "Cl": -0.21}, "charges_of_unlike_sites_e": {"C1": -0.02, "C2": 1.13, "C3": 0.41, "C4": 0.74, "C5": 1.11, "C6": 0.02, "C7": 0.02, "C8": -0.28, "C9": -0.02, "C10": 0.43, "H1": 0.11, "H2": 0.06, "H3": 0.04, "H4": 0.01, "H5": 0.05, "H6": 0.07, "H7": 0.04, "H8": 0.04, "H9": 0.56, "H10": 0.03, "H11": 0.11, "H12": 0.06, "H13": 0.02, "O1": -1.38, "O2": -1.52, "O3": -1.38, "N1": -1.29, "N2": -1.3, "N3": -1.36}, "mean_basin_volumes_Å3": {"C": 9.2, "H": 6.4, "P": 3.4, "O": 16.4, "N": 15.8, "Cl": 29.8}}, "structure": {"cell": {"a": 7.73, "b": 8.013, "c": 10.128, "alpha": 93.02, "beta": 98.45, "gamma": 95.45}, "sites": [["C", "2i", 0.0618, 0.2597, 0.5046], ["C", "2i", 0.1086, 0.8656, 0.1081], ["C", "2i", 0.152, 0.1751, 0.4015], ["C", "2i", 0.1667, 0.6499, 0.9706], ["C", "2i", 0.2403, 0.6595, 0.2054], ["C", "2i", 0.2425, 0.5705, 0.0803], ["C", "2i", 0.3235, 0.422, 0.1077], ["C", "2i", 0.367, 0.4266, 0.2448], ["C", "2i", 0.386, 0.1046, 0.8389], ["C", "2i", 0.4205, 0.0059, 0.7167], ["H", "2i", 0.0542, 0.9854, 0.1145], ["H", "2i", 0.0807, 0.7601, 0.524], ["H", "2i", 0.1011, 0.3949, 0.5134], ["H", "2i", 0.0957, 0.2109, 0.6026], ["H", "2i", 0.1144, 0.22, 0.3022], ["H", "2i", 0.1268, 0.0384, 0.3944], ["H", "2i", 0.2983, 0.959, 0.6513], ["H", "2i", 0.2921, 0.0325, 0.89], ["H", "2i", 0.3345, 0.6046, 0.4052], ["H", "2i", 0.3322, 0.2206, 0.8088], ["H", "2i", 0.3467, 0.3238, 0.0378], ["H", "2i", 0.5054, 0.0793, 0.6593], ["H", "2i", 0.5077, 0.1376, 0.9086], ["P", "2i", 0.4721, 0.2813, 0.3471], ["O", "2i", 0.3415, 0.2146, 0.4425], ["O", "2i", 0.361, 0.6503, 0.5683], ["O", "2i", 0.4896, 0.1383, 0.2389], ["N", "2i", 0.1008, 0.7944, 0.9832], ["N", "2i", 0.1753, 0.8058, 0.222], ["N", "2i", 0.3165, 0.5703, 0.3033], ["Cl", "2i", 0.1589, 0.5599, 0.8104]], "relaxed_in": "r²SCAN+rVV10", "starting_structure": "a measured one from the Crystallography Open Database"}, "ground_state": {"method": "r²SCAN+rVV10", "program": "our DFT code", "energy_above_hull_meV_per_atom": 268, "magnetic_order": "none"}, "notes_on_the_results": {"notes": ["The remaining notes are on the crystal's structure and ground state.", "Its volume ends 7% smaller than in the measured structure from which it began. The calculation leaves out thermal and zero-point expansion."]}, "run_times": {"this_property": ["Our DFT code, r²SCAN+rVV10 single point with Bader charges (62 atoms, 72 k-points): 87 s on 16 vCPUs (Intel Xeon)."]}}